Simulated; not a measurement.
{"formula": "BaCuRuO5", "space_group": "P-1", "property": "magnetic ground state among collinear orders", "method": {"name": "r²SCAN", "program": "dft", "known_error": "On oxides and halides that come out as metals without a U in our tests, it told rightly whether a magnet has a net moment or is an antiferromagnet in 25 of 44, and gave moments to 32 of 38 that have no magnetic order. Its competing phases and elements may have used any of our builds. Put on one zero, their energies agreed within 0.13 meV per atom in nine of ten, but about one magnetic run in fifty ended in another state."}, "notes": ["The moments are spins alone, and a site's is that within a sphere whose radius is about 0.4 of its atom's shortest bond. That holds only a third to three quarters of a 4d or 5d ion's spin.", "A label such as Ru1 counts that element's sites, in the structure's order.", "The polarisation is averaged over about 0.1 eV.", "r²SCAN binds monovalent Cu in oxides too weakly against divalent Cu and the metal, by about 0.1 eV for each Cu atom in our test against measurement. So it makes Cu₂O unstable against CuO and Cu, though the real one is stable.", "Without a U, r²SCAN can turn an insulating oxide or halide with moments into a metal.", "r²SCAN can give a metal moments that are too large, or that the real one lacks, and can choose the wrong order."], "caution": "Some of these results are doubtful; see the notes after them.", "values": {"magnetic_order": "ferrimagnetic", "kind_of_order_is_decided_in_this_method": true, "net_moment_μB_per_formula_unit": 1.0, "magnetisation_T": 0.11, "site_moments_μB": {"Cu": -0.46, "Ru1": 0.92, "Ru2": 0.9, "O1": 0.12, "O3": -0.03, "O2": -0.03, "O5": 0.09}, "spin_polarisation_at_fermi_level_percent": 100, "whole_band_gap_of_the_insulating_spin_eV": 0.52, "list_of_orders": [{"order": "the ground state's order (spins opposed in all of the Cu–Ru pairs at 3.42 Å, none of the Ru–Ru pairs at 3.67 Å, all of the Cu–Ru pairs at 3.71 Å, none of the Cu–Cu pairs at 4.04 Å and none at 5.20 Å)", "energy_meV_per_magnetic_atom": 0}, {"order": "spins opposed in half of the Cu–Ru pairs at 3.42 Å, all of the Ru–Ru pairs at 3.67 Å, all of the Cu–Ru pairs at 3.71 Å, half of the Cu–Cu pairs at 4.04 Å and all at 5.20 Å", "energy_meV_per_magnetic_atom": 16.9}, {"order": "spins opposed in all of the Cu–Ru pairs at 3.42 Å, all at 3.71 Å, half of the Cu–Cu pairs at 4.04 Å and all at 5.20 Å (0.9 μB on only half of the Ru)", "energy_meV_per_magnetic_atom": 25}]}, "structure": {"cell": {"a": 5.598, "b": 5.964, "c": 7.275, "alpha": 110.93, "beta": 97.42, "gamma": 108.38}, "sites": [["Ba", "2i", 0.3599, 0.6921, 0.1797], ["Cu", "2i", 0.2852, 0.6562, 0.6717], ["Ru", "1a", 0, 0, 0], ["Ru", "1b", 0, 0, 0.5], ["O", "2i", 0.0378, 0.1503, 0.7969], ["O", "2i", 0.0654, 0.7047, 0.8458], ["O", "2i", 0.2593, 0.8673, 0.5443], ["O", "2i", 0.2628, 0.3159, 0.5509], ["O", "2i", 0.3631, 0.1903, 0.119]], "relaxed_in": "r²SCAN", "starting_structure": "a calculated one from the Alexandria database"}, "ground_state": {"method": "r²SCAN", "program": "dft", "energy_above_hull_meV_per_atom": 98}, "notes_on_the_results": {"notes": ["By their coarse meshes of k-points, the list's energies can be several meV off.", "The crystal's relaxation began in space group C2/c with 16 atoms in the primitive cell, and didn't keep that symmetry.", "Spins are parallel out to 3.28 Å, and opposed in all of the Cu–Ru2 pairs at 3.39 Å and in all at 3.42 Å. The pairs that O bridges at over 140° are Cu–O–Ru at 3.84 Å (158°), all opposed.", "This is the lowest state found from 12 collinear starts. The list's distances and energies, per Cu or Ru atom, are from rougher runs with fewer k-points, on the structure to which parallel spins first relaxed. Some spins of a parallel start turned over by themselves, so there is no relaxed parallel state to compare with. The list leaves out further states, from +28 up.", "The state that parallel spins led to gains 77 meV per Cu or Ru atom by a distortion that changes the crystal's symmetry, to which an opposed order led.", "It is a half-metal, with its gap in the minority spin.", "The ground state leaves out spin–orbit coupling, which is strong on Ru, and can change or remove the moments, and with them the order and any gap."]}}